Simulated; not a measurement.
{"property": "adsorption energy", "adsorbate": "pyrrole", "adsorbate_name": "pyrrole", "adsorbate_formula": "C4H5N", "surface": "bare α-MoO₃(010)", "series": ["Adsorption of aromatic rings on bare α-MoO₃(010), changing the ring", "Adsorption of pyrrole on bare oxides, changing the oxide"], "definition": "The energy of the slab with one adsorbate, less those of the relaxed clean slab and the free adsorbate, so that a negative one means binding. It has no zero-point, thermal or spin–orbit term.", "method": "Plane-wave PAW DFT, with a dipole correction and Gaussian smearing of 0.01 eV, extrapolated to none. r²SCAN+rVV10 relaxed the slabs at a cutoff of 570 eV with a shifted 2×2 mesh. rev-vdW-DF2, RPBE-D3 and HSE06-D3 are self-consistent single points on those structures, at 510 eV. D3 is the dftd3 library's, with zero damping for RPBE and Becke–Johnson damping for HSE06. The free adsorbate is in a box, at Γ, relaxed from a conformer that the learned potential OrbMol chose. The DFT code's cutoffs are the middle of a smooth edge, and its single points have its search for lower electronic states. Its runs with the adsorbate are spin-polarised, with a free moment. This state may have a partly filled band, so it and the clean slab also had single points with a shifted 4×4 mesh. Those move its energy in r²SCAN+rVV10 only by 0.03 eV (7% of the first value), and the first mesh's values are kept.", "slab": "The slab was cut from the bulk crystal, with one double layer of octahedra, of which the lower Mo and two in three of their O are held. Its cell has 54 O and 18 Mo, and one adsorbate on one side, which is 0.77 per nm².", "search": "The learned potential PET-MAD with D3 and another learned potential proposed poses from 240 starts and 64 further moves. DFT took a few steps in 10 trials, and went on to relax 4. The search was for the whole molecule, and didn't look for its reactions, whose products may lie much lower. Starts were put in contact, so a barrier may lie between the gas and a structure here.", "known_errors": "Against 25 measured energies of small molecules on bare MgO, TiO₂ and ZnO, r²SCAN+rVV10 passed our check. It missed them by 0.12 eV on average (20% of their mean), always binding too strongly, and changes between like cases by 0.08 eV (23%). The other methods' errors in the energies were 9% in rev-vdW-DF2, 17% in RPBE-D3, 24% in HSE06-D3 and 19% in ωB97M-V. In 76 adsorptions of molecules on silicon and, less often, its oxide and nitride, mostly weak ones, the mean differences from our values corrected to CCSD(T) were 8% (0.05 eV) for r²SCAN+rVV10, 10% for rev-vdW-DF2, 12% for ωB97M-V, 15% for RPBE-D3 and 17% for HSE06-D3. In 70 random cases, two searches that were at least as thorough as this one differed by over 0.05 eV in five (by up to 1.2 eV, or about 50%), and in a sixth only one of them found a minimum with the molecule whole. So a lower structure is missed in a few per cent or more. In 25 cases, 1.3 to 2 times the area moved the energy by 0.02 eV on average (1%), and 0.19 at most. In 27 cases on nine crystalline faces, a slab half as thick again moved it by 0.01 eV on average (1%) and 0.08 at most, but on rutile TiO₂(110) the thickness moved it by up to 0.3 eV (12%).", "notes": ["The face's indices are those of the setting Pbnm. The slab is one sheet, which is too thin for a step that removes Mo."], "doubts": ["Some of these results are doubtful; see the notes after them."], "adsorption_energy_eV": {"r²SCAN+rVV10": -0.5, "rev-vdW-DF2": -0.5, "RPBE-D3": -0.47, "HSE06-D3": -0.32}, "agreement": "The 4 functionals agree on the sign. They span 0.18 eV, or 36% of r²SCAN+rVV10's value.", "log10_of_the_desorption_rate_per_s": {"about": "Only an estimate, which takes the binding energy for the barrier. Its prefactor of 1e16 per second is assumed, and could be off by two or three powers of ten. Each 0.1 eV of error in the energy is about another, and r²SCAN+rVV10 mostly binds too strongly, so the true rate is probably higher, and may lie outside the range. A reaction may come first.", "150 °C": {"r²SCAN+rVV10": 10, "range_over_the_functionals": [10, 12]}, "300 °C": {"r²SCAN+rVV10": 12, "range_over_the_functionals": [12, 13]}}, "in_r²SCAN+rVV10": {"geometry": {"about": "A bond here is a distance within 0.4 Å of the sum of two covalent radii, or 0.3 Å with H.", "binding": "No atom of it is within bonding distance of the surface. It donates 1 hydrogen bond.", "hydrogen_bonds_ang": [{"adsorbate N–H···O": 2.09}], "height_of_its_lowest_C_over_the_outermost_O_ang": 2.0, "its_most_changed_bonds_free_and_adsorbed_ang": {"C–C": [[1.374, 1.393], [1.418, 1.4], [1.375, 1.391]]}, "largest_move_in_the_slab_but_for_H_ang": {"O": 0.03}, "shortest_distance_to_its_periodic_images_ang": 7.22}, "parts_of_the_energy_eV": {"straining_the_slab": 0.03, "straining_the_adsorbate": 0.03, "joining_the_two_in_those_shapes": -0.56}, "rVV10's_term_within_the_whole_eV": -0.21, "bader_charges_e": {"net_on_the_adsorbate's_atoms": 0.34, "at_its_closest_bonds_before_and_after": {"adsorbate H (which had bonds to 1 N)": [0.42, 0.47], "surface O (which had bonds to 1 Mo)": [-0.7, -0.78]}}, "dipole_of_the_free_adsorbate_debye": 1.89, "shift_of_the_vacuum_level_on_adsorption_eV": -0.79, "moments_muB": {"free_adsorbate": 0.0, "clean_slab": 0.0, "slab_with_the_adsorbate": 0.0, "of_which_on_the_adsorbate_by_hirshfeld": 0.32}, "other_relaxed_structures": [{"binding": "No atom of it is within bonding distance of the surface, and it has no ordinary hydrogen bond.", "energy_from_the_same_zero_eV": -0.49}], "structure": {"about": "In Å, from the slab's nearest atom, with z along the outward normal.", "cell_ang": [[11.036, 0.0, 0.0], [0.0, 11.71, 0.0], [0.0, 0.0, 27.0]], "adsorbate": ["C -1.73 3.67 2.62", "C -0.48 3.95 3.18", "C 0.35 2.87 2.88", "N -0.37 1.96 2.18", "C -1.64 2.42 2.00", "H -2.61 4.28 2.64", "H -0.19 4.83 3.72", "H 1.39 2.70 3.11", "H -0.02 1.11 1.77", "H -2.38 1.85 1.46"], "nearest_atoms_of_the_slab": ["O 0.00 0.00 0.00", "O -3.66 0.04 0.01", "O -3.71 3.92 0.00", "O 0.01 3.92 -0.01", "Mo 0.00 0.17 -1.67", "O -3.68 1.92 -1.88", "O 0.00 1.91 -1.87", "Mo -3.68 0.18 -1.66", "O 3.67 3.92 0.00", "Mo -3.69 4.08 -1.67"]}}, "orbital_levels_from_the_vacuum_eV": {"about": "A thin slab's edges differ from a thick crystal's, and may be those of either face. An empty level within 1.2 eV of the vacuum is left out.", "r²SCAN+rVV10": {"clean_slab_over_the_whole_zone": {"highest_filled": -8.9, "lowest_empty": -6.58}, "free_adsorbate": {"highest_filled": -5.29}, "clean_slab_on_the_mesh": {"highest_filled": -9.01, "lowest_empty": -6.4}, "with_the_adsorbate_on_the_mesh": {"highest_filled": -5.73, "lowest_empty": -5.69, "shares_of_those_on_the_adsorbate": [0.67, 0.29]}}, "HSE06": {"clean_slab_over_the_whole_zone": {"highest_filled": -9.62, "lowest_empty": -6.35}, "free_adsorbate": {"highest_filled": -5.79}, "clean_slab_on_the_mesh": {"highest_filled": -9.74, "lowest_empty": -6.15}, "with_the_adsorbate_on_the_mesh": {"highest_filled": -5.92, "lowest_empty": -5.82, "shares_of_those_on_the_adsorbate": [0.78, 0.18]}}}, "notes_on_the_results": {"doubts": ["With the adsorbate the slab has little or no gap in r²SCAN+rVV10, so the energy may depend more than usual on the cell, the mesh and the functional."]}, "runs_below": "They are those on the slab with its adsorbate, and any that ran out of memory. The references' had like inputs, and are left out with their warnings. The first steps were stopped after six on purpose, which the DFT code can call a failure.", "run_times": ["relaxations with a learned potential, and not DFT (82 atoms): 30 s on one shared H100.", "search for poses with the learned potential PET-MAD-S 1.6.0 and D3 (82 atoms): 945 s on 16 vCPUs (Intel Xeon).", "r²SCAN+rVV10 first steps from several poses in the DFT code, 3 runs (82 atoms): 647 to 1,147 s each on 8 vCPUs (Intel Xeon).", "r²SCAN+rVV10 relaxation, 6 runs (82 atoms): 330 to 3,959 s each on 8 vCPUs (AMD EPYC, Intel Xeon).", "r²SCAN+rVV10 single point, 3 runs (82 atoms): 1,253 to 2,137 s each on 8 vCPUs (AMD EPYC, Intel Xeon).", "run in the DFT code that needed more memory: 1,150 s on 8 vCPUs (AMD EPYC).", "r²SCAN+rVV10 single point (82 atoms): 559 s on 16 vCPUs (AMD EPYC).", "rev-vdW-DF2 and RPBE single points (82 atoms): 626 s on 8 vCPUs (AMD EPYC).", "run in the DFT code that needed more memory: 1,601 s on 16 vCPUs (Intel Xeon).", "HSE06 single point (82 atoms): 1,369 s on 32 vCPUs (Intel Xeon).", "r²SCAN+rVV10 single point (82 atoms): 656 s on 32 vCPUs (Intel Xeon)."]}